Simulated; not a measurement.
{"formula": "ZrTiCSe", "space_group": "P-6m2", "property": "optical response and colour of a metal", "method": {"name": "r²SCAN", "program": "dft", "known_error": "In our tests on 21 metals, its reflectance near 633 nm missed the measured one by 4 percentage points in the median, but by 19 to 28 in copper, TiN and AuAl₂, and in an earlier test by 38 in VN."}, "notes": ["The spectrum is that of independent particles, without local fields or spin–orbit coupling. The free electrons' damping isn't calculated, but taken as 0.1 eV. The transitions between bands are smeared by 0.1 eV, and their lifetimes, which would smooth peaks and dips, are left out.", "A reflectance is a flat surface's at normal incidence, and the colour is that of its mirror reflection in daylight. They and ε are means over polarisations. The film is free-standing and has that mean ε, and the sunlight is AM1.5G. The sphere is far smaller than the wavelength, and a value for a range is a mean over photon energy. The dip is the lowest clear local minimum from 390 to 750 nm, and its place is only rough.", "The lowest plasmon is taken as the first energy at which ε₁ rises through zero with an ε₂ under 2, or under 5 if that zero is sharp. The strongest peak of energy loss can lie far higher. Over 8 eV ε₁ often grazes zero, so the plasmon can be many eV wide, and another zero could have counted. Its energy hasn't been tested against measurement."], "structure": {"cell": {"a": 3.38, "c": 12.103}, "sites": [["Zr", "2g", 0, 0, 0.337], ["Ti", "2h", "1/3", "2/3", 0.148], ["C", "2i", "2/3", "1/3", 0.2343], ["Se", "1a", 0, 0, 0], ["Se", "1d", "1/3", "2/3", 0.5]], "relaxed_in": "r²SCAN", "starting_structure": "a calculated one from the Open Quantum Materials Database"}, "values": {"unscreened_plasma_energy_of_free_electrons_eV": 2.61, "least_unscreened_plasma_energy_over_polarisations_eV": 2.02, "polarisation_of_plasmon_and_onset": "across c", "lowest_plasmon_eV": 8.57, "interband_onset_eV": null, "reflectance_percent": {"450 nm": 31, "550 nm": 43, "633 nm": 44, "650 nm": 47}, "permittivity_at_633_nm": {"ε1": 1.9, "ε2": 10}, "dip_in_reflectance": {"wavelength_nm": 460, "reflectance_percent": 31}, "interband_ε2": {"0.5 eV": 45, "0.75 eV": 42, "1 eV": 36, "1.25 eV": 26, "1.5 eV": 19, "2 eV": 10, "3 eV": 8.5, "5 eV": 12}, "colour_CIELAB": {"L*": 70, "a*": 0, "b*": 12, "C*": 12}, "sunlight_absorbed_by_an_opaque_piece_percent": 49, "daylight_through_a_10_nm_film_percent": 40, "width_of_hyperbolic_range_eV": 0.0, "absorption_of_a_small_sphere_in_water_um2_per_um3": {"400 to 700 nm": 18, "700 to 1350 nm": 6.3}, "mean_interband_ε2_from_800_to_2500_nm": 33}, "ground_state": {"method": "r²SCAN", "program": "dft", "energy_above_hull_meV_per_atom": 29, "magnetic_order": "none"}, "notes_on_the_results": {"notes": ["The free electrons' plasma energy is 2.61 eV (2.9 across c and 2.0 along c). The plasmon is given for light polarised across c, where the crystal conducts best. That polarisation's ε₁ first rises through zero at 0.62 eV, but with an ε₂ of 50 that is too damped to count as a plasmon. The lowest zero that is sharp, or has little loss, is the plasmon at 8.57 eV.", "Up to 8 eV, the mean ε₂ of the transitions between bands has a local peak of 14 at 4.8 eV. For light polarised across c, the ε₂ of the transitions between bands is already over 1 at 0.3 eV, the lowest energy that is looked at, so no onset is given. A clear window, in which it stays under 1 just above the plasmon, is looked for only where the plasmon lies under 5 eV.", "At 633 nm, by axis, ε is −2.0 + 9.1i across c and 9.7 + 13i along c. Depending on the polarisation, it reflects 46% across c and 40% along c, a contrast of 6 points.", "Between 0.5 and 5 eV, a small sphere of it in water absorbs with its most prominent peak at 2.36 eV, where its cross-section for each volume is 23 μm² per μm³ and ε is 0.04 + 6.9i for the polarisation that absorbs most. By 5 eV that cross-section has risen further, to 43. The sphere's plasmon needs ε₁ near −3.5 and a small ε₂.", "From 0.83 eV to 2.35 eV, ε₁ is negative for one polarisation and positive for another, and that is the widest of several such stretches. But to count as hyperbolic it has to be larger in size than ε₂ in both, and no such range is 0.05 eV wide. Within that stretch it comes nearest at 1.73 eV, where ε is −6.7 + 12i across c and 7.1 + 13i along c."]}, "run_times": {"this_property": ["r²SCAN single point with independent-particle optics (8 atoms, 676 k-points, 102 bands, k·p interpolation between the k-points): 76 s on 4 vCPUs (Intel Xeon)."]}}